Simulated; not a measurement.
{"formula": "Sc5O5N", "space_group": "C2/m", "property": "optical response and colour of a metal", "method": {"name": "r²SCAN", "program": "dft", "known_error": "In our tests on 21 metals, its reflectance near 633 nm missed the measured one by 4 percentage points in the median, but by 19 to 28 in copper, TiN and AuAl₂, and in an earlier test by 38 in VN."}, "notes": ["The spectrum is that of independent particles, without local fields or spin–orbit coupling. The free electrons' damping isn't calculated, but taken as 0.1 eV. The transitions between bands are smeared by 0.1 eV, and their lifetimes, which would smooth peaks and dips, are left out.", "A reflectance is a flat surface's at normal incidence, and the colour is that of its mirror reflection in daylight. They and ε are means over polarisations. The film is free-standing and has that mean ε, and the sunlight is AM1.5G. The sphere is far smaller than the wavelength, and a value for a range is a mean over photon energy. The dip is the lowest clear local minimum from 390 to 750 nm, and its place is only rough.", "The lowest plasmon is taken as the first energy at which ε₁ rises through zero with an ε₂ under 2, or under 5 if that zero is sharp. The strongest peak of energy loss can lie far higher."], "structure": {"cell": {"a": 9.942, "b": 4.349, "c": 6.236, "beta": 108.57}, "sites": [["Sc", "2a", 0, 0, 0], ["Sc", "4i", 0.3363, 0, 0.6651], ["Sc", "4i", 0.3462, 0, 0.1786], ["O", "2d", 0, 0.5, 0.5], ["O", "4i", 0.1769, 0, 0.8512], ["O", "4i", 0.1779, 0, 0.3269], ["N", "2b", 0, 0.5, 0]], "relaxed_in": "r²SCAN", "starting_structure": "a calculated one from the Alexandria database"}, "values": {"unscreened_plasma_energy_of_free_electrons_eV": 4.27, "least_unscreened_plasma_energy_over_polarisations_eV": 3.59, "polarisation_of_plasmon_and_onset": "in the direction in which the crystal conducts best", "lowest_plasmon_eV": 2.4, "interband_onset_eV": null, "width_of_clear_window_above_plasmon_eV": 1.78, "reflectance_percent": {"450 nm": 3, "550 nm": 38, "633 nm": 57, "650 nm": 59}, "permittivity_at_633_nm": {"ε1": -2.2, "ε2": 2.2}, "dip_in_reflectance": {"wavelength_nm": 440, "reflectance_percent": 3}, "interband_ε2": {"0.5 eV": 4.3, "0.75 eV": 1.3, "1 eV": 3.3, "1.25 eV": 6.2, "1.5 eV": 3.8, "2 eV": 1.9, "3 eV": 0.54, "5 eV": 1.4}, "plasmonic_quality_−ε1/ε2_at_633_nm": 0.99, "colour_CIELAB": {"L*": 68, "a*": 10, "b*": 73, "C*": 74}, "sunlight_absorbed_by_an_opaque_piece_percent": 47, "daylight_through_a_10_nm_film_percent": 85, "width_of_hyperbolic_range_eV": 0.0, "absorption_of_a_small_sphere_in_water_um2_per_um3": {"400 to 700 nm": 32, "700 to 1350 nm": 22}, "mean_interband_ε2_from_800_to_2500_nm": 3.6}, "ground_state": {"method": "r²SCAN", "program": "dft", "energy_above_hull_meV_per_atom": 47, "magnetic_order": "none"}, "notes_on_the_results": {"notes": ["The free electrons' plasma energy is 4.27 eV (4.9 along b, 4.3 at 39° from c and 3.6 at 20° from a). The plasmon is given for light polarised in the direction in which the crystal conducts best. With the transitions between bands, the lowest plasmon lies at 2.40 eV, where that polarisation's ε₁ rises through zero and ε₂, with the free electrons' part, is 0.47.", "Up to 8 eV, the mean ε₂ of the transitions between bands has a local peak of 6.2 at 1.2 eV. For light polarised in the direction in which the crystal conducts best, the ε₂ of the transitions between bands is already over 1 at 0.3 eV, the lowest energy that is looked at, so no onset is given. But it falls under 1 higher up. Counting only energies below 5 eV, it stays there longest from 1.50 eV, and that stretch ends at 4.18 eV. It stays under 1 from the plasmon up to 4.18 eV, which is a clear window of 1.78 eV.", "At 633 nm, by axis, ε is −2.8 + 2.5i at 5° from c, −2.3 + 0.78i along b and −1.5 + 3.3i nearly perpendicular to the bc plane. Depending on the polarisation, the reflectance runs from 42 to 74%, a contrast of 32 points.", "Between 0.5 and 5 eV, a small sphere of it in water absorbs with its most prominent peak at 1.82 eV, where its cross-section for each volume is 110 μm² per μm³ and ε is −3.4 + 0.92i for the polarisation that absorbs most. The sphere's plasmon needs ε₁ near −3.5 and a small ε₂.", "From 0.96 eV to 1.17 eV, ε₁ is negative for one polarisation and positive for another, and that is the widest of several such stretches. But to count as hyperbolic it has to be larger in size than ε₂ in both, and no such range is 0.05 eV wide. Within that stretch it comes nearest at 1.04 eV, where ε is −18 + 2.5i along b and 1.7 + 10i at 34° from a."]}, "run_times": {"this_property": ["r²SCAN single point with independent-particle optics (11 atoms, 480 k-points, 240-point k-mesh for the optics, 114 bands, k·p interpolation between the k-points): 33 s on 16 vCPUs (AMD EPYC)."]}}